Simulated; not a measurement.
{"formula": "BaNbF6", "space_group": "R-3m", "property": "magnetocrystalline anisotropy and orbital moments", "method": {"name": "r²SCAN with spin–orbit coupling", "program": "dft", "known_error": "Our tests hardly cover such a crystal, and so don't give its error."}, "notes": ["These values belong to the calculated collinear order, which may well not be the real one, and another order would have others.", "With 4d and 5d ions we have set three insulators against measurements, whose sizes are uncertain by a factor of two or three. For SrRu₂O₆ and NaOsO₃ r²SCAN gave the measured easy axis, but a smaller size, by up to about five times, or fifteen with canting left out. For (NH₄)₂ReF₆, with rubidium standing in for its ammonium, it gave about twice the size that a powder's susceptibility suggests, and the other sign.", "The finest k-mesh has 343 points, with a smearing of 0.05 eV.", "The remaining notes are on the crystal's structure and ground state.", "r²SCAN can choose the wrong magnetic order, or give one to a crystal that really has none."], "caution": "Some of these results are doubtful; see the notes after them.", "structure": {"cell": {"a": 6.6, "c": 15.226}, "sites": [["Ba", "3a", 0, 0, 0], ["Nb", "3b", 0, 0, 0.5], ["F", "18h", 0.1464, 0.8536, 0.57]], "relaxed_in": "r²SCAN", "starting_structure": "a calculated one from the Alexandria database"}, "values": {"spin_magnetisation_T": 0.06}, "ground_state": {"method": "r²SCAN", "program": "dft", "energy_above_hull_meV_per_atom": 94, "magnetic_order": "ferromagnetic", "kind_of_order_is_decided_in_this_method": false}, "notes_on_the_results": {"notes": ["These values may be far off, even in sign, since it is an insulator whose Nb has 1 of one spin's d orbitals, and none of the other's, over 80% full.", "The anisotropy is from self-consistent runs with spin–orbit coupling, since second variation fails for it. In r²SCAN, without the coupling, the spin moments within atomic spheres are Nb 0.49 μB. Without spin–orbit coupling, and on a rough k-mesh, the gap is about 0.7 eV. With the coupling, the narrowest in the self-consistent runs is 0.70 eV.", "The spins come out lying in the plane at right angles to c. Along c they cost 0.53 meV per magnetic atom more, so K = −0.44 MJ/m³.", "No orbital moments are given, since they come from second variation, which fails for this crystal.", "The anisotropy field 2|K|/M would be 18.2 T, but no field, magnetic hardness or energy product is given as a value where μ₀M is under 0.2 T.", "The anisotropy is for 0 K, and includes the dipolar energy. The anisotropy belongs to the distorted crystal, and can be quite different in space group Fm-3m, with which the relaxation began.", "The remaining notes are on the crystal's structure and ground state.", "The crystal's relaxation began in space group Fm-3m with 8 atoms in the primitive cell, and didn't keep that symmetry.", "Another structure of this formula, one from OQMD in space group C2/m, lies 54 meV per atom below the crystal.", "The magnetic order is undecided, since the lowest states are too close to rank with confidence.", "The gap depends on the order: in r²SCAN and on the same k-points, another state, with opposed spins and no net moment, has a gap that is 0.06 eV wider.", "Without a U, the gap in r²SCAN of a compound with moments on an open d shell can be several times too narrow."]}, "run_times": {"this_property": ["r²SCAN single point with force-theorem magnetic anisotropy, stopped by an error (8 atoms, 80 k-points, spin-polarised): 14 s on 16 vCPUs (AMD EPYC).", "r²SCAN single point (8 atoms, 80 k-points, spin-polarised): 13 s on 4 vCPUs (AMD EPYC).", "pymatgen, Ewald sums of magnetic dipoles: 1 s on 4 vCPUs (Intel Xeon).", "r²SCAN+SOC single point, 2 runs (8 atoms, 80 k-points): 43 to 60 s each on 4 vCPUs (AMD EPYC).", "r²SCAN+SOC single point, 2 runs (8 atoms, 7×7×7 k-mesh): 30 to 65 s each on 16 vCPUs (AMD EPYC).", "Together these used 37 vCPU-minutes."]}}